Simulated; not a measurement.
{"formula": "BaIn2Ga2", "space_group": "I4/mmm", "property": "optical response and colour of a metal", "method": {"name": "r²SCAN", "program": "dft", "known_error": "In our tests on 21 metals, its reflectance near 633 nm missed the measured one by 4 percentage points in the median, but by 19 to 28 in copper, TiN and AuAl₂, and in an earlier test by 38 in VN."}, "notes": ["The spectrum is that of independent particles, without local fields or spin–orbit coupling. The free electrons' damping isn't calculated, but taken as 0.1 eV. The transitions between bands are smeared by 0.1 eV, and their lifetimes, which would smooth peaks and dips, are left out.", "A reflectance is a flat surface's at normal incidence, and the colour is that of its mirror reflection in daylight. They and ε are means over polarisations. The film is free-standing and has that mean ε, and the sunlight is AM1.5G. The sphere is far smaller than the wavelength, and a value for a range is a mean over photon energy.", "The lowest plasmon is taken as the first energy at which ε₁ rises through zero with an ε₂ under 2, or under 5 if that zero is sharp. The strongest peak of energy loss can lie far higher. Over 8 eV ε₁ often grazes zero, so the plasmon can be many eV wide, and another zero could have counted. Its energy hasn't been tested against measurement."], "structure": {"cell": {"a": 4.785, "c": 11.318}, "sites": [["Ba", "2a", 0, 0, 0], ["In", "4d", 0, 0.5, 0.25], ["Ga", "4e", 0, 0, 0.3875]], "relaxed_in": "r²SCAN", "starting_structure": "a calculated one from the Alexandria database"}, "values": {"unscreened_plasma_energy_of_free_electrons_eV": 4.08, "least_unscreened_plasma_energy_over_polarisations_eV": 2.84, "polarisation_of_plasmon_and_onset": "across c", "lowest_plasmon_eV": 11.33, "interband_onset_eV": null, "reflectance_percent": {"450 nm": 66, "550 nm": 60, "633 nm": 58, "650 nm": 58}, "permittivity_at_633_nm": {"ε1": 0.72, "ε2": 27}, "interband_ε2": {"0.5 eV": 51, "0.75 eV": 29, "1 eV": 28, "1.25 eV": 30, "1.5 eV": 27, "2 eV": 27, "3 eV": 15, "5 eV": 4.6}, "colour_CIELAB": {"L*": 82, "a*": -1, "b*": -5, "C*": 5}, "sunlight_absorbed_by_an_opaque_piece_percent": 38, "daylight_through_a_10_nm_film_percent": 15, "width_of_hyperbolic_range_eV": 0.0, "absorption_of_a_small_sphere_in_water_um2_per_um3": {"400 to 700 nm": 11, "700 to 1350 nm": 4.9}, "mean_interband_ε2_from_800_to_2500_nm": 31}, "ground_state": {"method": "r²SCAN", "program": "dft", "energy_above_hull_meV_per_atom": 1, "magnetic_order": "none"}, "notes_on_the_results": {"notes": ["The free electrons' plasma energy is 4.08 eV (4.6 across c and 2.8 along c). The plasmon is given for light polarised across c, where the crystal conducts best. That polarisation's ε₁ first rises through zero at 1.48 eV, but with an ε₂ of 22 that is too damped to count as a plasmon. The lowest zero that is sharp, or has little loss, is the plasmon at 11.33 eV.", "For light polarised across c, the ε₂ of the transitions between bands is already over 1 at 0.3 eV, the lowest energy that is looked at, so no onset is given. A clear window, in which it stays under 1 just above the plasmon, is looked for only where the plasmon lies under 5 eV.", "The absorption of a small sphere of it in water has no strong, clear peak between 0.5 and 5 eV, but rises to 100 μm² per μm³ by 5 eV. The sphere's plasmon needs ε₁ near −3.5 and a small ε₂.", "From 0.46 eV to 1.47 eV, ε₁ is negative for one polarisation and positive for another, and that is the widest of several such stretches. But to count as hyperbolic it has to be larger in size than ε₂ in both, and no such range is 0.05 eV wide. Within that stretch it comes nearest at 0.78 eV, where ε is −35 + 36i across c and 23 + 24i along c."]}, "run_times": {"this_property": ["r²SCAN single point with independent-particle optics (5 atoms, 512 k-points, 74 bands, k·p interpolation between the k-points): 58 s on 4 vCPUs (AMD EPYC)."]}}